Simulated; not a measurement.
{"material": "amorphous La₀.₈Sc₀.₂O₁.₅ on 4H-SiC", "family": "amorphous insulators on GaN and silicon carbide", "design": {"channel": "4H-SiC", "host": "La", "guest": "Sc", "share": 0.2, "nitrogen": 0}, "what": "one cell of amorphous La₀.₈Sc₀.₂O₁.₅", "formula": "La32Sc8O60", "method": "Quenched from the melt with the learned potential PET-MAD, which also gave the vibrations, and relaxed with its cell in r²SCAN (our DFT code). The gap with vibrations is from one snapshot, so its difference from the gap at rest is noisy. A gap is at Γ. It passes over one filled level for every 20 anions, and up to as many empty ones that are spread over fewer than ten atoms. The optical permittivity is from r²SCAN in VASP.", "check_against_measurements": {"summary": "Barriers for holes were compared with 18 photoemission values from three groups, mostly of simple oxides on GaN. A change of insulator within one group's values was 0.63 eV off, against 1.03 eV for predicting no change, but among the metal oxides alone it was hardly better than predicting no change. Barriers for electrons failed the same check (1.6 eV off, no better than no change), and oxynitrides, the interface's own dipole and the other properties are unchecked.", "properties": {"barrier for holes": {"bar": "missed, with an error in a change of 0.63 eV, where 0.5 was allowed and predicting no change gives 1.03", "least_change_taken_as_resolved": "0.65 eV"}}, "failed": {"barrier for electrons": "an error in a change of 1.63 eV, against a bar of 0.50 and 1.60 for predicting no change"}}, "caveats": ["The hybrid's gaps of these glasses can miss those of real films by about 2 eV either way. Silica's is 9.9 eV against a measured 8.9 (Afanas'ev and Stesmans, 2000), and MgO's barriers on GaN are 2.3 eV for holes and 0.1 for electrons, against a measured 1.2 and 2.8 (Supardan and colleagues, 2019)."], "caution": "Some of these results are doubtful; see the notes after them.", "quench_ps": 13.8, "partly_crystallised": false, "density_g_cm3": 5.807, "optical_permittivity_zz": 4.23, "gap_ev": {"r2scan": 4.135, "hse06": 5.182, "dielectric_dependent_pbe0": 5.797, "dielectric_dependent_pbe0_with_vibrations": 5.436}, "cations": {"La": {"anions_around": 6.5, "median_bond_angstrom": 2.461}, "Sc": {"anions_around": 5.5, "median_bond_angstrom": 2.084}}, "largest_force_left_ev_angstrom": 0.028, "structure_from_learned_potential": {"lattice_angstrom": [[11.776, 0.0, 0.0], [0.0, 11.776, 0.0], [0.0, 0.0, 11.776]], "sites_fractional": [["Sc", 0.606, 0.7003, 0.2192], ["Sc", 0.0003, 0.2674, 0.5636], ["O", 0.6035, 0.3547, 0.627], ["La", 0.5796, 0.5403, 0.9805], ["La", 0.8913, 0.4961, 0.1823], ["O", 0.4495, 0.9988, 0.1188], ["La", 0.3335, 0.7583, 0.9623], ["La", 0.4402, 0.4389, 0.5032], ["O", 0.8309, 0.145, 0.8984], ["O", 0.7075, 0.8913, 0.8439], ["La", 0.1239, 0.2631, 0.1863], ["O", 0.9973, 0.098, 0.2428], ["Sc", 0.6143, 0.428, 0.2537], ["La", 0.8001, 0.9135, 0.2437], ["O", 0.2576, 0.5579, 0.5691], ["O", 0.6497, 0.0904, 0.6416], ["O", 0.6929, 0.7916, 0.5722], ["Sc", 0.8713, 0.4562, 0.4489], ["O", 0.9522, 0.5848, 0.3605], ["O", 0.9529, 0.9459, 0.5968], ["La", 0.5917, 0.9409, 0.4797], ["La", 0.5078, 0.1793, 0.2029], ["Sc", 0.3502, 0.9557, 0.7072], ["O", 0.1573, 0.399, 0.8133], ["O", 0.7194, 0.7516, 0.3438], ["O", 0.4703, 0.0607, 0.3653], ["O", 0.7407, 0.0613, 0.3775], ["O", 0.7678, 0.4115, 0.3261], ["La", 0.7415, 0.4796, 0.7332], ["O", 0.3739, 0.1078, 0.6413], ["La", 0.1395, 0.495, 0.3925], ["O", 0.2175, 0.664, 0.086], ["La", 0.8826, 0.7515, 0.499], ["O", 0.0183, 0.4345, 0.5492], ["La", 0.5128, 0.2263, 0.758], ["La", 0.8368, 0.7622, 0.9557], ["La", 0.3463, 0.5013, 0.7762], ["Sc", 0.3972, 0.3284, 0.9984], ["O", 0.8466, 0.2796, 0.5031], ["La", 0.3381, 0.7324, 0.5106], ["O", 0.2328, 0.8658, 0.6107], ["O", 0.3257, 0.2209, 0.1228], ["La", 0.2832, 0.0611, 0.995], ["La", 0.3593, 0.9051, 0.2622], ["La", 0.3388, 0.5445, 0.1927], ["La", 0.3248, 0.1721, 0.4566], ["O", 0.2174, 0.9004, 0.1051], ["O", 0.7049, 0.6334, 0.849], ["O", 0.5065, 0.6167, 0.5869], ["O", 0.533, 0.3094, 0.3702], ["O", 0.3594, 0.3351, 0.652], ["O", 0.3149, 0.4747, 0.9897], ["O", 0.5653, 0.174, 0.9752], ["O", 0.5428, 0.5634, 0.3418], ["O", 0.2391, 0.6806, 0.3325], ["O", 0.4886, 0.4079, 0.1296], ["O", 0.9269, 0.4833, 0.7991], ["La", 0.0555, 0.0102, 0.4253], ["La", 0.6655, 0.2224, 0.496], ["O", 0.4946, 0.4002, 0.8642], ["O", 0.998, 0.3456, 0.3307], ["La", 0.8416, 0.2178, 0.2717], ["O", 0.9804, 0.7096, 0.6595], ["O", 0.1373, 0.4608, 0.1746], ["O", 0.1967, 0.6631, 0.8371], ["O", 0.7406, 0.3694, 0.9044], ["Sc", 0.7207, 0.2339, 0.0082], ["Sc", 0.629, 0.656, 0.4715], ["O", 0.9721, 0.8513, 0.3483], ["O", 0.7623, 0.0683, 0.1085], ["O", 0.9419, 0.9162, 0.8684], ["O", 0.2364, 0.0181, 0.3634], ["O", 0.6836, 0.8136, 0.1029], ["O", 0.138, 0.1757, 0.5284], ["O", 0.4925, 0.7969, 0.3717], ["O", 0.4641, 0.8665, 0.6135], ["O", 0.4581, 0.6493, 0.855], ["O", 0.4654, 0.6793, 0.1113], ["La", 0.0803, 0.551, 0.6948], ["La", 0.1224, 0.5306, 0.9825], ["O", 0.7669, 0.563, 0.5353], ["O", 0.2886, 0.3669, 0.3749], ["O", 0.9872, 0.2078, 0.7185], ["O", 0.6904, 0.5607, 0.1519], ["La", 0.6024, 0.9713, 0.9917], ["O", 0.1073, 0.1762, 0.9979], ["La", 0.2062, 0.2103, 0.7405], ["La", 0.8226, 0.0285, 0.7359], ["La", 0.0808, 0.8635, 0.7351], ["La", 0.9565, 0.0454, 0.0274], ["O", 0.2127, 0.0092, 0.808], ["O", 0.678, 0.2812, 0.1682], ["O", 0.9204, 0.3118, 0.0936], ["O", 0.437, 0.9125, 0.8606], ["La", 0.083, 0.766, 0.19], ["O", 0.9312, 0.8657, 0.1045], ["O", 0.347, 0.2139, 0.8769], ["La", 0.9533, 0.3096, 0.8865], ["La", 0.5797, 0.7691, 0.7445], ["O", 0.966, 0.6347, 0.0618]]}, "structure_after_r2scan": {"lattice_angstrom": [[11.985, -0.036, -0.222], [-0.036, 11.823, 0.056], [-0.222, 0.056, 11.638]], "sites_fractional": [["Sc", 0.6199, 0.6909, 0.1993], ["Sc", 0.9881, 0.2686, 0.566], ["O", 0.6033, 0.3611, 0.6243], ["La", 0.5895, 0.5272, 0.9681], ["La", 0.8972, 0.4902, 0.1702], ["O", 0.4629, 0.9819, 0.1334], ["La", 0.3364, 0.7449, 0.9696], ["La", 0.4617, 0.4458, 0.5029], ["O", 0.8251, 0.1442, 0.8874], ["O", 0.7039, 0.8933, 0.84], ["La", 0.154, 0.2341, 0.1809], ["O", 0.0009, 0.1045, 0.225], ["Sc", 0.6301, 0.4236, 0.2538], ["La", 0.7962, 0.9145, 0.2363], ["O", 0.2576, 0.5622, 0.5767], ["O", 0.6559, 0.1056, 0.6335], ["O", 0.6881, 0.8149, 0.5688], ["Sc", 0.8707, 0.4854, 0.4567], ["O", 0.9571, 0.5844, 0.3441], ["O", 0.9508, 0.9411, 0.5973], ["La", 0.5752, 0.9674, 0.4946], ["La", 0.5336, 0.1607, 0.2203], ["Sc", 0.3459, 0.9591, 0.7103], ["O", 0.1512, 0.3924, 0.8091], ["O", 0.7114, 0.7618, 0.332], ["O", 0.4469, 0.0681, 0.3761], ["O", 0.6922, 0.0774, 0.3459], ["O", 0.7936, 0.3956, 0.3343], ["La", 0.7444, 0.4849, 0.7165], ["O", 0.3776, 0.108, 0.6425], ["La", 0.1504, 0.5158, 0.3866], ["O", 0.2229, 0.6461, 0.0993], ["La", 0.8748, 0.7721, 0.4992], ["O", 0.0321, 0.4321, 0.5164], ["La", 0.513, 0.2306, 0.7526], ["La", 0.838, 0.7613, 0.9518], ["La", 0.337, 0.4929, 0.7744], ["Sc", 0.4056, 0.3126, 0.0051], ["O", 0.8407, 0.3636, 0.5893], ["La", 0.3341, 0.7375, 0.5206], ["O", 0.229, 0.88, 0.6034], ["O", 0.3447, 0.2024, 0.1287], ["La", 0.2983, 0.0471, 0.9935], ["La", 0.3472, 0.9208, 0.2753], ["La", 0.362, 0.5278, 0.1946], ["La", 0.3192, 0.1943, 0.4623], ["O", 0.2233, 0.8906, 0.1072], ["O", 0.7053, 0.6362, 0.8466], ["O", 0.513, 0.6248, 0.5826], ["O", 0.5587, 0.3153, 0.3731], ["O", 0.3652, 0.3376, 0.6436], ["O", 0.2995, 0.4405, 0.0151], ["O", 0.5675, 0.1692, 0.9692], ["O", 0.5538, 0.5673, 0.331], ["O", 0.2267, 0.7049, 0.3451], ["O", 0.5003, 0.4081, 0.1289], ["O", 0.9304, 0.4949, 0.8075], ["La", 0.0506, 0.0303, 0.4271], ["La", 0.7047, 0.2442, 0.5005], ["O", 0.4824, 0.3954, 0.8686], ["O", 0.9067, 0.1742, 0.4531], ["La", 0.8399, 0.2029, 0.2545], ["O", 0.995, 0.7057, 0.6374], ["O", 0.0972, 0.4289, 0.1954], ["O", 0.1953, 0.6481, 0.8422], ["O", 0.7283, 0.3692, 0.8886], ["Sc", 0.7225, 0.234, 0.9987], ["Sc", 0.6156, 0.6869, 0.4593], ["O", 0.9654, 0.8658, 0.3468], ["O", 0.763, 0.0695, 0.101], ["O", 0.9425, 0.9098, 0.8595], ["O", 0.2182, 0.0728, 0.3355], ["O", 0.6915, 0.8084, 0.0903], ["O", 0.1408, 0.1932, 0.5378], ["O", 0.4816, 0.8059, 0.3933], ["O", 0.4589, 0.8705, 0.6275], ["O", 0.4537, 0.6404, 0.8514], ["O", 0.4754, 0.6656, 0.1023], ["La", 0.0753, 0.5424, 0.6877], ["La", 0.1236, 0.5218, 0.9879], ["O", 0.7631, 0.5915, 0.5238], ["O", 0.3083, 0.3954, 0.3633], ["O", 0.9921, 0.197, 0.7221], ["O", 0.7032, 0.5542, 0.1466], ["La", 0.5999, 0.9692, 0.9869], ["O", 0.1203, 0.1626, 0.0016], ["La", 0.2002, 0.2043, 0.7455], ["La", 0.8204, 0.0221, 0.7301], ["La", 0.0814, 0.8612, 0.73], ["La", 0.9594, 0.0467, 0.0184], ["O", 0.2106, 0.004, 0.8091], ["O", 0.6819, 0.2861, 0.1603], ["O", 0.9023, 0.3006, 0.0749], ["O", 0.4276, 0.9116, 0.8738], ["La", 0.0822, 0.7665, 0.1914], ["O", 0.9299, 0.8698, 0.1013], ["O", 0.3493, 0.2055, 0.8778], ["La", 0.9423, 0.3111, 0.8729], ["La", 0.5786, 0.7634, 0.7436], ["O", 0.9731, 0.636, 0.0625]]}, "notes_on_the_results": {"known_limit": "Against 12 measured cases on GaN and SiC, ten of this method's conduction edges were within about 0.8 eV, as often high as low. MgO's was about 3 eV too low, and that of an oxide of Al and Ti 1.5 eV too high. So a change in the barrier for electrons between insulators was no better than predicting none. "}, "run_times": ["r²SCAN and HSE06 on the channel's crystal in our DFT code (8 atoms): 8 s on 16 vCPUs (Intel Xeon).", "melt, quench and vibrations of the glass with PET-MAD, 6 runs (100 atoms): 1,864 to 2,225 s each on 4 vCPUs (AMD EPYC).", "r²SCAN relaxation of the glass in our DFT code, 6 runs (100 atoms): 293 to 573 s each on 16 vCPUs (AMD EPYC, Intel Xeon).", "levels of the glass in our DFT code, once with HSE06 and twice with dielectric-dependent PBE0, 6 runs (100 atoms): 297 to 589 s each on 16 vCPUs (AMD EPYC, Intel Xeon).", "melt and quench of the insulator on the channel with PET-MAD, 10 runs (265 atoms): 746 to 1,531 s each on 16 vCPUs (AMD EPYC, Intel Xeon).", "r²SCAN relaxation of the stack in our DFT code, 10 runs (361 atoms): 221 to 709 s each on 16 vCPUs (AMD EPYC, Intel Xeon)."]}